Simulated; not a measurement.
{"formula": "SrSc2Se4", "space_group": "P2/m", "property": "Bader charges", "method": {"name": "r²SCAN+rVV10, with Bader's analysis of the density", "program": "our DFT code", "known_error": "In our tests on over 100 crystals, our DFT code's and VASP's mean charges of an element differed by 0.01 e in the median, and by about 0.3 e at most, in perchlorates, where our DFT code's match a calculation with all the electrons."}, "notes": ["Sites are numbered by element in the order of the structure's list, and are given only where an element's atoms differ by 0.05 e or more.", "A Bader charge is not an oxidation state: in a salt it's usually smaller, and in an alloy it also counts how the atoms share the space.", "Our own script averages the atoms' charges, and gives any maximum of the density on a bond between two like atoms of a non-metal or metalloid to those atoms."], "caution": "The crystal's structure or ground state is in some doubt; see the notes after the results.", "values": {"mean_charges_e": {"Sr": 1.51, "Sc": 1.81, "Se": -1.28}, "charges_of_unlike_sites_e": {"Se1": -1.26, "Se2": -1.31}, "mean_basin_volumes_Å3": {"Sr": 19.4, "Sc": 10.7, "Se": 36.4}}, "structure": {"cell": {"a": 6.653, "b": 3.971, "c": 7.437, "beta": 107.2}, "sites": [["Sr", "1a", 0, 0, 0], ["Sc", "1f", 0, 0.5, 0.5], ["Sc", "1g", 0.5, 0, 0.5], ["Se", "2m", 0.2393, 0, 0.7101], ["Se", "2n", 0.2679, 0.5, 0.2836]], "relaxed_in": "r²SCAN+rVV10", "starting_structure": "a calculated one, made by putting other elements into a structure from the Materials Project or the Crystallography Open Database and relaxing it with the learned potential PET-OMat"}, "ground_state": {"method": "r²SCAN+rVV10", "program": "our DFT code", "energy_above_hull_meV_per_atom": 44, "magnetic_order": "none"}, "notes_on_the_results": {"notes": ["The remaining notes are on the crystal's structure and ground state.", "The crystal lies 44 meV per atom above another structure of this formula, one built by analogy with a form of SrLu₂Se₄, in space group Pnma.", "At its size, the gap in r²SCAN+rVV10 is typically 20 to 40% too narrow, by our tests, and can be under half the real one."]}, "run_times": {"this_property": ["Our DFT code, r²SCAN+rVV10 single point with Bader charges (7 atoms, 210 k-points): 24 s on 4 vCPUs (AMD EPYC)."]}}